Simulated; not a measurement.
{"formula": "La4CBi2", "space_group": "I4/mmm", "property": "electric field gradients and quadrupole couplings", "method": {"name": "r²SCAN+rVV10", "program": "dft", "known_error": "In our tests on 74 crystals, 83 quadrupole couplings of various elements lay typically 10% from the measured ones, and within 25% four times in five, though small ones can be far off."}, "notes": ["The gradients are for atoms at rest. Vzz is the tensor's principal value of largest size. A coupling is the size of eQVzz/h, for the isotope's tabulated quadrupole moment Q (Stone, IAEA, INDC(NDS)-0833, 2021, and for Bi arXiv:2503.19488). A site's number counts its element's sites in the structure's order. The gradients are calculated with harder PAW data than usual, which can change the gradients at elements other than Bi by about a tenth.", "Spin–orbit coupling is left out, which can move the gradients at and beside Bi. In our tests it moved some heavy elements' by next to nothing, and Bi's in Bi₂Se₃ by over half."], "caution": "Some of these results are doubtful; see the notes after them.", "structure": {"cell": {"a": 5.136, "c": 16.753}, "sites": [["La", "4c", 0, 0.5, 0], ["La", "4e", 0, 0, 0.1573], ["C", "2a", 0, 0, 0], ["Bi", "4e", 0, 0, 0.3588]], "relaxed_in": "r²SCAN+rVV10", "starting_structure": "a calculated one from the Alexandria database"}, "values": {"sites": {"La1": {"Vzz_1e21_V_per_m2": -38.1, "asymmetry": 0.02, "isotope": "139La", "quadrupole_coupling_size_MHz": 190, "highest_NQR_line_MHz": 40.7}, "La2": {"Vzz_1e21_V_per_m2": -18.4, "asymmetry": 0.0, "isotope": "139La", "quadrupole_coupling_size_MHz": 91.4, "highest_NQR_line_MHz": 19.6}, "C": {"Vzz_1e21_V_per_m2": 0.6, "asymmetry": 0.0}, "Bi": {"Vzz_1e21_V_per_m2": -19.0, "asymmetry": 0.0, "Vzz_axis": "along c (towards a neighbouring La)", "isotope": "209Bi", "quadrupole_coupling_size_MHz": 193, "highest_NQR_line_MHz": 32.2}}}, "ground_state": {"method": "r²SCAN+rVV10", "program": "dft", "energy_above_hull_meV_per_atom": 36, "magnetic_order": "none"}, "notes_on_the_results": {"notes": ["By Löwdin's projections, Bi's p orbital along the axis of Vzz holds 1.32 electrons, and the two across it 1.27 each on average. These counts move charge from anions to cations, so they compare only between sites with like neighbours, and to about 0.03 electron. In our tests an imbalance of under 0.2 electron followed the gradient poorly.", "At La1, La2 and C, a coarser mesh of k-points may change the gradient by up to a quarter, or by 0.04 × 10²¹ V/m² where it is small."]}, "run_times": {"this_property": ["r²SCAN+rVV10 single point with electric field gradients, 2 runs (7 atoms, 800 eV cutoff): 32 s (972 k-points) and 40 s (1,944 k-points) on 16 vCPUs (AMD EPYC).", "r²SCAN+rVV10 single point (7 atoms, 392 k-points): 19 s on 4 vCPUs (AMD EPYC).", "Together these used 20 vCPU-minutes."]}}